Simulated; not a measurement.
{"formula": "Zr5Sn3P", "space_group": "P6_3/mcm", "property": "plasma frequency and Fermi velocity", "method": {"name": "r²SCAN", "program": "The DFT code and BoltzTraP2 26.3.1", "known_error": "In our tests on 28 metals, its plasma frequencies missed the measured ones by 13% in the median and were mostly too high, most of all in the magnets Fe and FeSn, at 1.7 and 2.6 times the measured."}, "notes": ["BoltzTraP2 interpolated the bands from 60 irreducible k-points. The sums over the Fermi surface are at 300 K, without spin–orbit coupling. The plasma frequency is Drude's, unscreened. All electrons are taken to have one mean free path λ, which isn't calculated. Correlations that make electrons heavier are left out."], "structure": {"cell": {"a": 8.602, "c": 5.95}, "sites": [["Zr", "4d", "1/3", "2/3", 0], ["Zr", "6g", 0.25, 0, 0.25], ["Sn", "6g", 0.6004, 0, 0.25], ["P", "2b", 0, 0, 0]], "relaxed_in": "r²SCAN", "starting_structure": "a calculated one from the Materials Project"}, "values": {"plasma_frequency_eV": 2.6, "rms_fermi_velocity_1e5_m_per_s": 3.6, "resistivity_times_mean_free_path_1e-16_ohm_m2": 27.3, "lowest_plasma_frequency_eV": 2.31, "highest_plasma_frequency_eV": 3.1, "resistivity_times_mean_free_path_along_best_axis_1e-16_ohm_m2": 19.4, "resistivity_times_mean_free_path_along_worst_axis_1e-16_ohm_m2": 34.2}, "ground_state": {"method": "r²SCAN", "program": "dft", "energy_above_hull_meV_per_atom": 0, "magnetic_order": "none"}, "notes_on_the_results": {"notes": ["The plasma frequency is 2.31 eV in the ab plane and 3.10 along c, with a root mean square of 2.60.", "The resistivity times λ is 34.2 × 10⁻¹⁶ Ω m² in the ab plane and 19.4 along c, with a harmonic mean of 27.3."]}, "run_times": {"this_property": ["r²SCAN single point with band energies, 3 runs (18 atoms, 175 k-points): from 11 s (bands at 35 k-points) to 28 s (bands at 320 k-points) on 16 vCPUs (AMD EPYC), summing to 51 s.", "BoltzTraP2, band interpolation and Boltzmann transport, 2 runs (18 atoms): 4 s (10 bands, 35 irreducible k-points) and 4 s (9 bands, 60 irreducible k-points) on 4 vCPUs (Intel Xeon).", "Together these used 14 vCPU-minutes."]}}